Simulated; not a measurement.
{"formula": "MgHfN2", "space_group": "R-3m", "property": "refractive index and optical absorption", "method": {"name": "r²SCAN by independent particles, moved to HSE06's gap, without excitons, local fields, phonons or spin–orbit coupling", "program": "dft", "known_error": "In our tests on 54 crystals with direct gaps over 1.2 eV, it missed the refractive index measured below the gap by 3% on average, while Abbe numbers were about a quarter too high, and absorption near the edge was often only half the measured."}, "notes": ["The onsets share the error of HSE06's gap. In our tests on 150 semiconductors to which it gave 1 to 4 eV, HSE06 missed the measured gap by 0.3 eV on average, and was up to about 1 eV too narrow in ionic ones.", "Coordinates of k are in the reciprocal axes of the conventional cell.", "The remaining notes are on the crystal's structure and ground state.", "The gap in r²SCAN is typically 20 to 30% too narrow, by our tests."], "caution": "Some of these results are doubtful; see the notes after them.", "values": {"refractive_index_at_long_wavelengths": 2.59, "electronic_permittivity": 6.71, "refractive_index_at_589_nm": 2.74, "refractive_index_at_589_nm_by_polarisation": {"across c": 2.81, "along c": 2.58}, "birefringence_at_long_wavelengths": 0.198, "birefringence_at_589_nm": 0.232, "abbe_number": null, "onset_of_direct_absorption_at_1_per_μm_eV": 3.47, "onset_above_band_gap_eV": 1.28, "onset_of_direct_absorption_at_10_per_μm_eV": 3.52, "direct_absorption_at_589_nm_per_μm": 0, "efficiency_of_an_ideal_solar_cell_0.5_μm_thick_by_direct_absorption_percent": 0.8}, "structure": {"cell": {"a": 3.182, "c": 15.351}, "sites": [["Mg", "3a", 0, 0, 0], ["Hf", "3b", 0, 0, 0.5], ["N", "6c", 0, 0, 0.2456]], "relaxed_in": "r²SCAN", "starting_structure": "a calculated one from the Alexandria database"}, "ground_state": {"method": "r²SCAN", "program": "dft", "energy_above_hull_meV_per_atom": 13, "magnetic_order": "none"}, "notes_on_the_results": {"notes": ["Every transition is moved up by 0.70 eV, which makes the least direct gap 3.47 eV, as in HSE06. The band gap in HSE06 is 2.18 eV, and without phonons nothing is absorbed between the two.", "The transition across r²SCAN's least direct gap, at the zone-boundary point k = (0, 0.5, 1), is allowed: its Kane energy 2|p|²/m is 5.66 eV, as a mean over polarisations (5.9 across c and 5.1 along c). That is summed over the 2 transitions within about 0.03 eV of the lowest.", "Up to 10 eV, the mean ε₂, smoothed, has a peak of 12 at 4.9 eV.", "The mean index rises by 0.1310 from 656 to 486 nm, for an Abbe number of 13.3, which doesn't count, since with phonons the crystal would absorb some of that light across its indirect gap.", "Sunlight (AM1.5G) offers 10.9 mA/cm² above the band gap of 2.18 eV, of which a film 500 nm thick on a mirror, with no reflection at its front, absorbs 0.5 by direct transitions. With only the radiative loss of a perfect absorber with that gap, a film's efficiency would be 0.8%. With so indirect a gap a real film also absorbs with a phonon's help, as silicon does, and could be far more efficient.", "Spin–orbit coupling, which is left out, narrows the least direct gap by 0.11 eV, and may move the onsets by as much.", "The remaining notes are on the crystal's structure and ground state.", "The crystal lies 13 meV per atom above another structure of this formula, one built by analogy with a form of MgZrN₂, in space group I4_1/amd."]}, "run_times": {"this_property": ["HSE06 single point with band energies (4 atoms, 196 k-points, bands at 2 k-points): 7 s on 16 vCPUs (AMD EPYC).", "r²SCAN single point with independent-particle optics, 2 runs (4 atoms, 392 k-points): 3 s (1 k-point for the optics, 12 empty bands) and 17 s (17 empty bands) on 4 vCPUs (AMD EPYC).", "Together these used 3.2 vCPU-minutes."]}}